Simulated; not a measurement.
{"series": "Selective deposition: a molecule's loss from a layer of BuCCH [1-hexyne] on each surface, by H₂ [hydrogen]", "what_changes": "the surface", "about": "These values are gathered from the members' own records, and the series may have further members that aren't given here. A pair of members is compared in the methods that have both. The methods disagree on it if two put it in opposite orders, each by more than any stated margin, and it's otherwise too close to tell if one is within that margin. Signs are counted likewise. A percentage is null where the mean size is within the margin. Agreement between methods doesn't show that they're right.", "quantities": [{"quantity": "the energy of the fastest reaction's top, from the reactants, in eV", "methods_and_checks": ["Each member is the first loss from one small, full layer, of a molecule from its better-held half (or of the nearest pairs, for a disulfide). A molecule's going back as it came is left out of the losses by heat. Which sorts were searched depends on what lies near those molecules, such as a proton of the face's, so a difference between members may be their packings' doing. A lower path, or another reaction altogether, may exist. Plane-wave PAW DFT on slabs in the DFT code. Learned potentials proposed the structures, r²SCAN+rVV10 converged them, and any other method is a single point on those. Energies have no zero-point terms. The fastest of the searched reactions is taken for each member, by transition-state theory at 250 °C and 10 Pa, so its sort can change along the series. No rate can exceed the gas's collisions with a site. A star marks what is bound to the surface, and an amorphous face is one small patch, whose sites may not be typical. A product can fall back until its by-product leaves, or until a further step uses it up, which is assumed to take a second. An H atom that splits off an arriving molecule on a metal is assumed not to return. This method's transition states missed our check against measurements: r²SCAN+rVV10 put 18 of 19, mostly of small molecules on silicon and metals, lower against the gas than experiments do, and was off by 0.38 eV on average (76% of their mean size, or 3.7 decades in a rate at 250 °C), and rev-vdW-DF2 by 0.30 eV (59%). A second check judged r²SCAN+rVV10's mean errors by pass marks that we fixed beforehand. Its measurements are mostly of small molecules, and its desorptions mostly of weakly bound ones, near 200 K. The 55 free-energy barriers to desorption from metals were 22% off, mostly too high, which passes, but is no better than guessing one value for all (rev-vdW-DF2 was 30% off, mostly too low, and misses). Without Au and Ag r²SCAN+rVV10's error is 32%, which would miss. The 31 on bare oxides and graphite were 18% off, which passes (rev-vdW-DF2 was 29% off, and misses). The 20 prefactors of desorption were 1.5 decades off, mostly too high, which only just passes, but is no better than guessing one value for all. The 16 free-energy barriers to a first reaction on metals were 26% off, mostly too low, which misses (rev-vdW-DF2 was 26% off, mostly too low, and misses). The 14 free-energy barriers to a layer's decomposition on metals were 51% off, mostly too high, which misses, and is no better than guessing one value for all (rev-vdW-DF2 was 50% off, and misses). The worst was four times too high, in a perfect layer that left its fragments no free site, and 3 more layers gave no value. The 10 chances that a precursor reacts at a collision were 4.2 decades off, too high in 8, which misses, and is no better than guessing one value for all (rev-vdW-DF2 was 4.0 decades off, too high in 8, and misses). About half of those references are our estimates from the dose that saturates a face, whereas the calculation is for its best site. The 12 chances that H₂ or CH₄ reacts at a collision with a metal were 1.6 decades off, too high in 12, which passes (rev-vdW-DF2 was 1.0 decades off, too high in 10, and passes). The 43 full layers' densities were 27% off, which misses. On metals the outcome was right for 42 of 43 molecules that react on heating, and 18 of 27 that leave whole, which misses. Another 5 of its slowest cases hadn't ended. No rate was checked for a precursor of Mo, Ru or Hf, on a native oxide, or for any precursor on a layer. These are calculated steps on ideal slabs, and no forecast of whether or where a film grows, even where the methods agree. A rule that we built on such steps called 22 of 50 published cases of selective deposition rightly (44%), where always saying “no selectivity” gets 25."], "members": [{"member": "bare Ru(0001)", "note": "C₆H₉* + H₂ → BuCCH + H*. A stretch of its way has no located saddle, and a higher one may lie there. In r²SCAN+rVV10 its products lie 0.30 eV above that top, which can matter more to its rate. Its cell is the wider one. The layer is crowded, in that its weakest molecule gains 1.3 eV less than a lone one in r²SCAN+rVV10. Any one molecule's loss can relieve that, so a fast loss may only thin the layer.", "r²SCAN+rVV10": 1.24, "optB88-vdW": 1.34}]}, {"quantity": "the fastest reaction's effective free-energy barrier G at 250 °C and 10 Pa, in eV, such that its rate for a site is (kT/h) exp(−G/kT)"}, {"quantity": "the fastest reaction's barrier from the bound molecule, in eV"}]}